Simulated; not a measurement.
{"formula": "Sr2LaPaP4", "space_group": "P2/m", "property": "Bader charges", "method": {"name": "r²SCAN+rVV10, with Bader's analysis of the density", "program": "our DFT code", "known_error": "In our tests on over 100 crystals, our DFT code's and VASP's mean charges of an element differed by 0.01 e in the median, and by about 0.3 e at most, in perchlorates, where our DFT code's match a calculation with all the electrons."}, "notes": ["A Bader charge is not an oxidation state: in a salt it's usually smaller, and in an alloy it also counts how the atoms share the space.", "Our own script averages the atoms' charges, and gives any maximum of the density on a bond between two like atoms of a non-metal or metalloid to those atoms.", "The values leave out spin–orbit coupling.", "The remaining notes are on the crystal's structure and ground state.", "Few compounds of Pa have been made, so a missing competing phase is likelier than usual."], "caution": "The crystal's structure or ground state is in some doubt; see the notes after the results.", "values": {"mean_charges_e": {"Sr": 1.44, "La": 1.7, "Pa": 2.02, "P": -1.65}, "mean_basin_volumes_Å3": {"Sr": 19.6, "La": 21.8, "Pa": 21.0, "P": 33.5}}, "structure": {"cell": {"a": 7.333, "b": 4.234, "c": 7.359, "beta": 109.23}, "sites": [["Sr", "1a", 0, 0, 0], ["Sr", "1e", 0.5, 0.5, 0], ["La", "1f", 0, 0.5, 0.5], ["Pa", "1g", 0.5, 0, 0.5], ["P", "2m", 0.2624, 0, 0.7228], ["P", "2n", 0.2766, 0.5, 0.2822]], "relaxed_in": "r²SCAN+rVV10", "starting_structure": "a calculated one from the Alexandria database"}, "ground_state": {"method": "r²SCAN+rVV10", "program": "our DFT code", "energy_above_hull_meV_per_atom": 17, "magnetic_order": "none"}, "notes_on_the_results": {"notes": ["The remaining notes are on the crystal's structure and ground state.", "At its size, the gap in r²SCAN+rVV10 is typically 20 to 40% too narrow, by our tests, and can be under half the real one."]}, "run_times": {"this_property": ["Our DFT code, r²SCAN+rVV10 single point with Bader charges (8 atoms, 180 k-points): 44 s on 4 vCPUs (Intel Xeon)."]}}